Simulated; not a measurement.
{"formula": "K3U2TiS6", "space_group": "C2/m", "property": "electric field gradients and quadrupole couplings", "method": {"name": "r²SCAN", "program": "dft", "known_error": "In our tests on 74 crystals, none a known magnet or with a U, 83 quadrupole couplings lay typically 10% from the measured ones, but small ones can be far off, and in four salts with nearly degenerate d orbitals Fe's Mössbauer splittings were mostly 1.6 to 3 times too large."}, "notes": ["The gradients are for atoms at rest. Vzz is the tensor's principal value of largest size. A coupling is the size of eQVzz/h, for the isotope's tabulated quadrupole moment Q (Stone, IAEA, INDC(NDS)-0833, 2021). A site's number counts its element's sites in the structure's order.", "Spin–orbit coupling is left out, which can move the gradients at and beside U. In our tests it moved some heavy elements' by next to nothing, and Bi's in Bi₂Se₃ by over half.", "The gradients are those of the magnetic state, whose order, uneven filling of the orbitals or slight distortion can give a site a gradient or an asymmetry that the structure's symmetry forbids. Where it makes a site's atoms differ, the largest is given. An NQR line leaves out the hyperfine field of that order, which would split it.", "The remaining notes are on the crystal's structure and ground state.", "A partly filled 5f shell has several states in r²SCAN, and a calculation can end in one that is up to 0.1 eV per atom above the lowest, with another gap and another ranking of the magnetic orders.", "The ground state's moments on uranium are the spins alone, without the orbital moments that spin–orbit coupling brings. The real moments on uranium, and their order, may be quite different, or they may vanish.", "r²SCAN puts the filled 5f levels of uranium too high and the empty ones too low, which can close a gap, and then makes its magnetic order unreliable.", "Without a U, r²SCAN can turn an insulating sulfide or selenide with moments into a metal, as r²SCAN did GaV₄S₈ in our tests, though most such metals had no gap in HSE06 either.", "r²SCAN can give a metal moments that are too large, or that the real one lacks, and can choose the wrong order."], "caution": "The crystal's structure or ground state is in some doubt; see the notes after the results.", "structure": {"cell": {"a": 6.895, "b": 11.943, "c": 7.686, "beta": 107.41}, "sites": [["K", "2a", 0, 0, 0], ["K", "4g", 0, 0.3331, 0], ["U", "4h", 0, 0.1667, 0.5], ["Ti", "2d", 0, 0.5, 0.5], ["S", "4i", 0.2486, 0, 0.7002], ["S", "8j", 0.2259, 0.3409, 0.7004]], "relaxed_in": "r²SCAN", "starting_structure": "a calculated one from the Alexandria database"}, "values": {"sites": {"K1": {"Vzz_1e21_V_per_m2": -2.32, "asymmetry": 0.15, "isotope": "39K", "quadrupole_coupling_size_MHz": 3.38, "highest_NQR_line_MHz": 1.7}, "K2": {"Vzz_1e21_V_per_m2": -2.21, "asymmetry": 0.03, "isotope": "39K", "quadrupole_coupling_size_MHz": 3.22, "highest_NQR_line_MHz": 1.61}, "U": {"Vzz_1e21_V_per_m2": null}, "Ti": {"Vzz_1e21_V_per_m2": -3.63, "asymmetry": 0.0, "Vzz_axis": "at 56° to its shortest bond (to S)", "isotope": "49Ti", "quadrupole_coupling_size_MHz": 21.7, "highest_NQR_line_MHz": 4.64}, "S1": {"Vzz_1e21_V_per_m2": 2.31, "asymmetry": 0.04, "isotope": "33S", "quadrupole_coupling_size_MHz": 3.88, "highest_NQR_line_MHz": 1.94}, "S2": {"Vzz_1e21_V_per_m2": 2.3, "asymmetry": 0.02, "isotope": "33S", "quadrupole_coupling_size_MHz": 3.86, "highest_NQR_line_MHz": 1.93}}}, "ground_state": {"method": "r²SCAN", "program": "dft", "energy_above_hull_meV_per_atom": 34, "magnetic_order": "ferromagnetic", "kind_of_order_is_decided_in_this_method": false}, "notes_on_the_results": {"notes": ["In 10²¹ V/m², Vzz comes out as +11.2 (asymmetry 0.01) at U. That isn't given as a value, since the f shell may be partly filled, and this calculation can't be relied on for which of its orbitals are filled.", "At K1, K2, S1 and S2, a coarser mesh of k-points may change the gradient by up to a quarter, or by 0.04 × 10²¹ V/m² where it is small.", "The remaining notes are on the crystal's structure and ground state.", "The magnetic order is undecided, since the lowest states are too close to rank with confidence."]}, "run_times": {"this_property": ["r²SCAN single point with electric field gradients, 2 runs (12 atoms, spin-polarised): 2.2 min (294 k-points) and 3.0 min (648 k-points) on 16 vCPUs (Intel Xeon)."]}}